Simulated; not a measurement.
{"formula": "SrCdGe", "space_group": "Pnma", "property": "Bader charges", "method": {"name": "r²SCAN, with Bader's analysis of the density", "program": "our DFT code", "known_error": "In our tests on over 100 crystals, our DFT code's and VASP's mean charges of an element differed by 0.01 e in the median, and by about 0.3 e at most, in perchlorates, where our DFT code's match a calculation with all the electrons."}, "notes": ["A Bader charge is not an oxidation state: in a salt it's usually smaller, and in an alloy it also counts how the atoms share the space.", "Our own script averages the atoms' charges, and gives any maximum of the density on a bond between two like atoms of a non-metal or metalloid to those atoms.", "Electrons between the atoms, as in an electride, count as an atom's unless the density has a maximum there."], "values": {"mean_charges_e": {"Sr": 1.35, "Cd": -0.08, "Ge": -1.27}, "mean_basin_volumes_Å3": {"Sr": 20.1, "Cd": 24.8, "Ge": 31.9}}, "structure": {"cell": {"a": 7.851, "b": 4.645, "c": 8.429}, "sites": [["Sr", "4c", 0.0114, 0.25, 0.1918], ["Cd", "4c", 0.1582, 0.25, 0.5711], ["Ge", "4c", 0.2801, 0.25, 0.8948]], "relaxed_in": "r²SCAN", "starting_structure": "a calculated one from the Materials Project"}, "ground_state": {"method": "r²SCAN", "program": "our DFT code", "energy_above_hull_meV_per_atom": 0, "magnetic_order": "none"}, "run_times": {"this_property": ["Our DFT code, r²SCAN single point with Bader charges (12 atoms, 300 k-points): 19 s on 16 vCPUs (AMD EPYC)."]}}